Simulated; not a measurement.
{"material": "amorphous C₆₃H₁₈Si₁₃N₆ at 2.643 g/cm³", "family": "covalent amorphous films", "design": {"base": "C", "second": "H", "second_percent": 18, "third": "Si", "third_percent": 13, "fourth": "N", "fourth_percent": 6, "packing": 93}, "nominal_atomic_percent": {"C": 63.0, "H": 18.0, "N": 6.0, "Si": 13.0}, "method": "One cell of this glass, which learned potentials quenched from the melt and DFT then relaxed. One cell's values scatter about the glass's. Springs hindered gas molecules from forming while it was hot, and where there is Si they also hinder any O from bonding to C or H. The density is an input. So fast a quench leaves far more dangling bonds than a real film has, and the composition may really crystallise or unmix. VASP then calculated the cells in r²SCAN+rVV10 at one k-point, without spin. A cell counts as relaxed if no force is over 0.15 eV/Å. A learned potential proposes how the ions follow a strain or a field, and directions in which it slides are pinned. That can leave one cell's modulus a fifth too high. The moduli are Voigt's averages, an upper bound. Neighbours are counted within 0.4 Å of the sum of their covalent radii but not across four-membered rings, and their means are over the atoms other than hydrogen. The mean bond length averages each kind of bond's median, and leaves out bonds to hydrogen. The formation energy is from the elements' crystals and molecules, whose runs had their own cutoff and k-meshes, with no correction. The electrons' responses are plain r²SCAN's. The spectrum is of independent electrons on a finer mesh, with the empty bands raised by HSE06's shift. The index is at 633 nm, from ε∞ in a finite field, with that spectrum's dispersion. A defect's absorption can pull a cell's index below √ε∞.", "check_against_measurements": {"summary": "Against measurements on deposited films, at their measured densities, this method's mean error, and its root-mean-square error in a change, were: Young's modulus 15% high and 31% (9 cases, and 4 with no value); index 31% high and 76% (10 cases, and 7 with no value); dielectric constant κ 4% low and 23% (13 cases, and 1 with no value). Over amorphous materials of all sorts, they were 1% high and 2% for 50 bond lengths, and 1% high and 13% for 53 coordination numbers. The index did no better than predicting no change. No formation energy or thermal conductivity was compared.", "properties": {"Young's modulus": {"bar": "missed, with an error in a change of 31%, against a bar of 22% and 143% for predicting no change", "least_change_taken_as_resolved": "37%"}, "dielectric constant κ": {"bar": "missed, with an error in a change of 23%, against a bar of 15% and 40% for predicting no change", "least_change_taken_as_resolved": "27%"}, "mean bond length": {"bar": "missed, with an error in a change of 2.7% among films, against a bar of 2% and 22% for predicting no change", "least_change_taken_as_resolved": "4%"}, "mean coordination number": {"bar": "missed, with an error in a change of 13% (15% among films), against a bar of 10% and 69% for predicting no change", "least_change_taken_as_resolved": "17%"}}, "failed": {"refractive index": "an error in a change of 76%, against a bar of 3.5% and 18% for predicting no change"}}, "atoms_in_the_cell": {"C": 73, "H": 21, "N": 7, "Si": 15}, "density_g_per_cm3": 2.643, "youngs_modulus_gpa": 297.055, "mean_coordination": 3.526, "mean_bond_length_angstrom": 1.62, "formation_energy_ev_per_atom": 0.227, "pressure_gpa": 9.38, "bulk_modulus_gpa": 192.661, "shear_modulus_gpa": 119.489, "failures": [], "structure_from_the_learned_potential": {"cubic_cell_side_angstrom": 9.621, "positions_angstrom": {"C": [[5.547, 8.549, 6.331], [8.023, 5.725, 3.52], [7.059, 3.36, 4.531], [9.049, 4.671, 3.874], [1.655, 8.045, 2.981], [6.244, 9.487, 0.38], [4.063, 3.148, 9.603], [3.559, 3.322, 3.132], [6.894, 6.971, 7.682], [6.512, 3.635, 3.151], [1.116, 3.099, 2.907], [0.591, 8.432, 3.998], [7.671, 4.101, 7.225], [2.242, 4.097, 3.437], [2.168, 2.596, 8.184], [3.788, 5.345, 6.525], [4.96, 5.131, 1.989], [2.239, 6.703, 3.405], [1.84, 3.432, 5.915], [3.332, 9.47, 1.667], [2.364, 0.03, 8.238], [2.98, 6.599, 4.562], [3.606, 4.3, 7.445], [2.261, 8.149, 8.254], [7.591, 6.652, 4.67], [4.636, 7.538, 6.017], [0.601, 5.295, 1.941], [6.531, 8.282, 7.21], [2.306, 4.29, 4.934], [7.34, 0.05, 9.182], [4.389, 4.183, 8.633], [4.919, 9.187, 9.458], [3.679, 7.72, 5.025], [3.406, 1.989, 3.275], [8.482, 3.754, 4.928], [2.123, 6.323, 0.153], [0.909, 1.784, 3.804], [1.942, 5.473, 2.741], [6.272, 2.854, 5.554], [4.754, 0.246, 8.293], [3.858, 0.705, 6.223], [0.411, 4.529, 8.859], [5.448, 5.75, 3.273], [8.392, 4.623, 6.214], [6.603, 4.56, 0.108], [6.492, 7.643, 2.191], [3.107, 0.486, 5.004], [1.937, 5.334, 1.254], [4.723, 6.338, 6.788], [3.575, 0.412, 7.527], [5.358, 0.407, 6.113], [7.144, 9.537, 7.712], [6.78, 2.989, 6.96], [5.473, 7.228, 3.151], [2.784, 7.511, 9.523], [2.525, 3.45, 7.171], [3.4, 8.953, 4.353], [5.55, 5.012, 8.701], [6.339, 2.182, 7.95], [1.218, 5.817, 8.625], [6.857, 6.747, 1.195], [6.362, 5.342, 1.384], [5.903, 0.824, 7.518], [2.669, 9.181, 3.044], [3.056, 5.397, 5.329], [5.697, 6.076, 7.785], [4.891, 3.673, 2.381], [2.911, 2.43, 9.359], [9.609, 4.046, 2.6], [2.336, 1.13, 3.82], [4.96, 2.675, 1.132], [6.797, 5.085, 2.9], [3.866, 8.353, 0.667]], "H": [[8.843, 3.585, 1.979], [1.094, 8.523, 4.96], [0.263, 5.198, 4.347], [0.799, 3.867, 9.612], [5.627, 7.762, 4.07], [9.5, 7.62, 4.125], [1.871, 5.638, 7.77], [4.466, 7.641, 1.205], [7.523, 7.687, 4.353], [4.484, 7.544, 2.828], [2.766, 7.749, 7.367], [7.07, 2.996, 2.471], [1.49, 2.734, 1.95], [2.31, 4.355, 0.963], [5.183, 2.942, 5.451], [6.578, 6.362, 4.946], [7.777, 2.283, 0.792], [0.456, 3.984, 7.93], [1.227, 7.958, 1.977], [5.004, 5.359, 4.184], [4.099, 5.53, 1.474]], "N": [[9.243, 7.998, 9.536], [5.928, 0.731, 3.146], [8.019, 0.343, 4.855], [9.317, 7.923, 6.73], [0.557, 1.073, 0.102], [8.493, 0.173, 2.084], [0.001, 1.273, 6.692]], "Si": [[7.845, 6.969, 9.295], [8.219, 4.816, 8.849], [2.299, 0.809, 0.383], [9.29, 0.356, 3.583], [1.021, 1.238, 8.032], [8.936, 0.011, 0.447], [0.33, 2.473, 5.437], [8.572, 9.54, 6.47], [8.276, 6.526, 6.346], [6.435, 1.018, 4.752], [6.539, 2.711, 0.129], [4.554, 1.188, 2.182], [0.574, 7.504, 8.18], [6.844, 9.381, 2.1], [8.817, 6.586, 2.042]]}}, "structure_relaxed_by_dft": {"cubic_cell_side_angstrom": 9.621, "positions_angstrom": {"C": [[5.575, 8.546, 6.329], [8.055, 5.746, 3.456], [7.043, 3.386, 4.533], [9.053, 4.663, 3.853], [1.657, 8.036, 2.98], [6.197, 9.53, 0.383], [4.103, 3.137, 9.6], [3.577, 3.297, 3.143], [6.914, 6.991, 7.751], [6.498, 3.656, 3.139], [1.136, 3.07, 2.917], [0.583, 8.392, 3.992], [7.685, 4.129, 7.227], [2.268, 4.078, 3.448], [2.168, 2.612, 8.217], [3.823, 5.326, 6.524], [4.941, 5.114, 2.003], [2.277, 6.688, 3.389], [1.849, 3.412, 5.923], [3.326, 9.456, 1.681], [2.337, 0.017, 8.246], [2.977, 6.582, 4.57], [3.633, 4.274, 7.437], [2.288, 8.133, 8.224], [7.614, 6.66, 4.622], [4.656, 7.524, 6.023], [0.644, 5.233, 1.948], [6.528, 8.294, 7.252], [2.325, 4.274, 4.94], [7.3, 0.101, 9.22], [4.421, 4.17, 8.628], [4.878, 9.166, 9.453], [3.673, 7.702, 5.065], [3.411, 1.972, 3.269], [8.472, 3.774, 4.913], [2.109, 6.3, 0.134], [0.918, 1.758, 3.787], [1.99, 5.442, 2.722], [6.274, 2.896, 5.568], [4.721, 0.27, 8.321], [3.849, 0.708, 6.243], [0.392, 4.517, 8.847], [5.445, 5.751, 3.288], [8.414, 4.63, 6.208], [6.602, 4.589, 0.107], [6.3, 7.668, 2.131], [3.089, 0.47, 5.027], [1.964, 5.292, 1.234], [4.763, 6.322, 6.787], [3.547, 0.431, 7.543], [5.349, 0.423, 6.144], [7.13, 9.565, 7.735], [6.784, 3.025, 6.967], [5.399, 7.232, 3.177], [2.761, 7.493, 9.507], [2.535, 3.437, 7.178], [3.373, 8.932, 4.398], [5.559, 5.025, 8.705], [6.319, 2.215, 7.943], [1.203, 5.799, 8.599], [6.634, 6.82, 1.142], [6.313, 5.37, 1.37], [5.891, 0.849, 7.538], [2.66, 9.187, 3.073], [3.075, 5.38, 5.334], [5.727, 6.083, 7.799], [4.924, 3.663, 2.406], [2.929, 2.438, 9.374], [0.01, 4.009, 2.606], [2.347, 1.096, 3.809], [4.987, 2.673, 1.144], [6.803, 5.122, 2.864], [3.823, 8.336, 0.666]], "H": [[8.877, 3.519, 1.98], [1.08, 8.477, 4.956], [0.271, 5.181, 4.337], [0.777, 3.869, 9.617], [5.625, 7.763, 4.082], [9.491, 7.585, 4.13], [1.858, 5.597, 7.747], [4.414, 7.612, 1.203], [7.547, 7.702, 4.323], [4.377, 7.501, 2.915], [2.83, 7.754, 7.353], [7.086, 3.005, 2.484], [1.498, 2.727, 1.944], [2.36, 4.325, 0.927], [5.18, 2.932, 5.459], [6.597, 6.374, 4.903], [7.833, 2.33, 0.754], [0.442, 3.949, 7.928], [1.257, 7.973, 1.958], [5.036, 5.35, 4.216], [4.062, 5.48, 1.497]], "N": [[9.238, 8.18, 9.329], [5.935, 0.745, 3.156], [8.017, 0.346, 4.867], [9.32, 7.924, 6.645], [0.557, 1.146, 0.166], [8.47, 0.118, 2.098], [9.603, 1.302, 6.713]], "Si": [[7.888, 7.036, 9.42], [8.216, 4.864, 8.876], [2.302, 0.818, 0.396], [9.284, 0.326, 3.591], [1.0, 1.26, 8.065], [8.935, 0.062, 0.443], [0.337, 2.472, 5.442], [8.574, 9.546, 6.489], [8.272, 6.531, 6.323], [6.433, 0.994, 4.754], [6.554, 2.738, 0.135], [4.564, 1.175, 2.169], [0.585, 7.52, 8.098], [6.81, 9.365, 2.099], [8.993, 6.545, 1.97]]}}, "run_times": ["melt and quenches on learned NEPs in LAMMPS, and an anneal on PET-MAD-S 1.6, 6 runs (112 to 116 atoms): 5,697 to 7,984 s each on 4 vCPUs (AMD EPYC).", "r²SCAN+rVV10 relaxation in VASP, 6 runs (112 to 116 atoms): 279 to 525 s each on 16 vCPUs (AMD EPYC, Intel Xeon).", "r²SCAN response to a field in VASP, 2 runs (116 atoms): 857 to 1,198 s each on 16 vCPUs (AMD EPYC, Intel Xeon).", "r²SCAN+rVV10 force constants in VASP, 2 runs (116 atoms): 502 to 537 s each on 16 vCPUs (AMD EPYC, Intel Xeon).", "r²SCAN+rVV10 elastic constants in VASP, 6 runs (112 to 116 atoms): 499 to 733 s each on 16 vCPUs (AMD EPYC, Intel Xeon).", "HSE06 levels in VASP, 4 runs (116 atoms): 50 to 87 s each on 16 vCPUs (AMD EPYC, Intel Xeon).", "r²SCAN optical spectrum in VASP, 4 runs (116 atoms): 182 to 810 s each on 16 vCPUs (AMD EPYC, Intel Xeon).", "r²SCAN response to a field in VASP, with no result, 2 runs: 41 to 63 s each on 16 vCPUs (AMD EPYC)."]}